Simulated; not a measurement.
{"formula": "Rb3PaU2Te6", "space_group": "C2/m", "property": "magnetic ground state among collinear orders", "method": {"name": "r²SCAN+rVV10", "program": "dft", "known_error": "On compounds of Ce, Yb and the actinides in our tests, it told rightly whether a magnet has a net moment or is an antiferromagnet in 29 of 41, and gave moments to 30 of 43 that have no magnetic order. Its competing phases and elements may have used any of our builds. Put on one zero, their energies agreed within 0.13 meV per atom in nine of ten, but about one magnetic run in fifty ended in another state."}, "notes": ["The moments are spins alone, and a site's is that within a sphere whose radius is about 0.4 of its atom's shortest bond.", "A label such as Te1 counts that element's sites, in the structure's order.", "The values with spin–orbit coupling rest on a further run, with no atom moved and the spins started along c. All the others leave it out. A small change in an actinide's spin doesn't show that the coupling matters little.", "Few compounds of Pa have been made, so a missing competing phase is likelier than usual.", "A partly filled 5f shell has several states in r²SCAN, and a calculation can end in one that is up to 0.1 eV per atom above the lowest, with another gap and another ranking of the magnetic orders. In our tests, r²SCAN's volumes for metals with moments on uranium, plutonium or americium ran from 6% too small to 15% too large.", "The moments on protactinium and uranium are the spins alone, without the orbital moment, which opposes the spin and is usually as large or larger. The real moments on protactinium and uranium, and their order, may be quite different, and in many such metals they vanish.", "DFT can miss strong correlation in the 5f bands of protactinium and uranium, so the real states at the Fermi level may be quite different.", "r²SCAN+rVV10 can give a metal moments that are too large, or that the real one lacks, and can choose the wrong order."], "caution": "Some of these results are doubtful; see the notes after them.", "values": {"magnetic_order": "antiferromagnetic", "kind_of_order_is_decided_in_this_method": false, "net_moment_μB_per_formula_unit": 0.0, "site_moments_μB": {"Pa": [1.43, -1.43], "U": [2.79, -2.79], "Te1": [0.04, -0.04], "Te2": [0.04, -0.04]}, "with_spin_orbit": {"sizes_of_spin_moments_μB": {"Pa": 1.29, "U": 2.65}}, "without_it_on_the_same_k_points": {"sizes_of_spin_moments_μB": {"Pa": 1.42, "U": 2.79}}, "list_of_orders": [{"order": "the ground state's order (spins opposed in none of the U–U pairs at 4.51 Å, none at 4.54 Å, none of the Pa–U pairs at 4.56 Å and all at 8.94 Å)", "energy_meV_per_magnetic_atom": -1.2}, {"order": "parallel spins", "energy_meV_per_magnetic_atom": 0}, {"order": "spins opposed in half of the U–U pairs at 4.51 Å, 1/4 at 4.54 Å, half of the Pa–U pairs at 4.56 Å and 1/4 at 8.94 Å", "energy_meV_per_magnetic_atom": 10.6}, {"order": "spins opposed in all of the U–U pairs at 4.51 Å, half at 4.54 Å, all of the Pa–U pairs at 4.56 Å and half at 8.94 Å", "energy_meV_per_magnetic_atom": 23}]}, "structure": {"cell": {"a": 7.804, "b": 13.615, "c": 8.961, "beta": 107.1}, "sites": [["Rb", "2a", 0, 0, 0], ["Rb", "4g", 0, 0.3319, 0], ["Pa", "2d", 0, 0.5, 0.5], ["U", "4h", 0, 0.1655, 0.5], ["Te", "4i", 0.24, 0, 0.7102], ["Te", "8j", 0.2343, 0.3346, 0.7085]], "relaxed_in": "r²SCAN+rVV10", "starting_structure": "a calculated one from the Alexandria database"}, "ground_state": {"method": "r²SCAN+rVV10", "program": "dft", "energy_above_hull_meV_per_atom": 10}, "notes_on_the_results": {"notes": ["By their coarse meshes of k-points, the list's energies can be several meV off.", "The magnetic order is undecided, since the lowest states are too close to rank with confidence. One of them has a net moment of 8.0 μB per formula unit, and the values are for another. Spins are parallel out to 7.85 Å, and opposed in all of the Pa–U pairs at 8.95 Å and in all of the U–U pairs at 8.96 Å. The spins form alternating (001) layers, 8.6 Å apart.", "This is the lowest state found from 14 collinear starts. The list's distances and energies, per Pa or U atom, are from rougher runs with fewer k-points, on the structure relaxed from parallel spins. With the two compared states relaxed and with the full k-points, this state lies 1.1 meV per Pa or U atom below parallel spins. The list leaves out further states, from +25 up.", "Spin–orbit coupling takes the ground state's density of states at the Fermi level from 0.29 to 0.35 per eV per atom."]}}